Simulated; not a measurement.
{"formula": "BaEr2CuO5", "space_group": "Pnma", "property": "a calculation that gave no result", "of": "the electronic and static permittivities, Born charges and optical vibrations at Γ", "method": {"name": "the dielectric response, starting from the crystal as relaxed in r²SCAN+rVV10", "program": "our DFT code", "in_general": "Perturbation theory gives the electronic permittivity and, except in most magnets, the Born charges. Where it can't take the ground state's functional, another stands in. Harmonic vibrations give the ions' part. Against measurements, r²SCAN's electronic permittivity was typically 5% off (HSE06's 2%), at worst 31% high or 66% low, and the top frequency 3%. Across 120 crystals, r²SCAN's static permittivity was typically 4% off below 20, and 21% above. Our DFT code gives the electrons' response and force constants. A repeat uses VASP. Our own scripts take slopes where runs give only forces or Berry phases, impose symmetry and sum rules, find the modes, and apply Gonze and Lee's formulas.", "caveats": ["Our PAW files hold the 4f electrons of Er in the core, as those of a trivalent ion, so its 4f moments and levels are left out unless a method treats that shell by name."]}, "notes": ["Its times may leave out other runs that it had begun."], "structure": {"cell": {"a": 12.018, "b": 5.598, "c": 7.035}, "sites": [["Ba", "4c", 0.0954, 0.25, 0.0703], ["Er", "4c", 0.2117, 0.25, 0.6166], ["Er", "4c", 0.4256, 0.25, 0.8982], ["Cu", "4c", 0.3393, 0.25, 0.2852], ["O", "4c", 0.3987, 0.25, 0.5834], ["O", "8d", 0.067, -0.0055, 0.6647], ["O", "8d", 0.2274, 0.0034, 0.3579]], "relaxed_in": "r²SCAN+rVV10", "starting_structure": "a measured one from the Crystallography Open Database"}, "notes_on_the_results": {"notes": ["It was stopped before it finished."]}, "run_times": {"this_calculation": ["Our DFT code, r²SCAN+rVV10 finite-difference Γ-point phonons with their ground state, unfinished (72 atoms, 16 k-points, spin-polarised): 8.0 h on 16 vCPUs (Intel Xeon)."]}}